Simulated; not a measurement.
{"series": "the reactions of one bond (at Si149–O64, one of the stack's own Si–O bonds) in a stack of amorphous Al₂O₃ on amorphous SiO₂, by the reagent", "what_changes": "the reagent", "about": "These values are gathered from the members' own records, and the series may have further members that aren't given here. A pair of members is compared in the methods that have both. The methods disagree on it if two put it in opposite orders, each by more than any stated margin, and it's otherwise too close to tell if one is within that margin. Signs are counted likewise. A percentage is null where the mean size is within the margin. Agreement between methods doesn't show that they're right.", "quantities": [{"quantity": "the barrier from the start, in eV", "methods_and_checks": ["Plane-wave PAW DFT, with waves that fade out about a cutoff of 510 eV and end at 561, the one k-point (¼, ¼, ¼) and 0.01 eV of Gaussian smearing. A learned potential proposed each route, and r²SCAN and HSE06 each relaxed its ends and its elastic band, unless a member's note says otherwise. The other hybrids are single points on HSE06's path, and the other functionals on r²SCAN's. Each member has its own lowest route, so the partner atoms can differ, as well as what the series changes. A route has a start and an end. Each is this route's own local minimum, with the reactants or the products side by side, and their lowest form can lie well under it. Against 10 measured activation energies of H₂'s reaction with dangling bonds and of the H's loss, with zero-point terms, HSE06 was 0.35 eV off on average (16% of their size). That missed our marks, but beat predicting no change between like cases. The others' mean misses were: HISS 0.36 eV (17%), r²SCAN 0.39 eV (18%). At the Si and Ge of a channel, its barriers counted from H₂ in the gas were on average 0.33 eV too low (21%), and its energies to free an H atom 0.48 eV too high (18%). Some of the measured barriers count from H₂ dissolved in the oxide, which could move that first error by 0.1 eV (6%) either way. Those are all in Si, SiGe, SiC or SiO₂, and no other material's, passivant's or step's energy was checked."], "members": [{"member": "HF", "note": "The step is Si–O + HF → Si–F + H–O. In HSE06 and r²SCAN the program warned that an end may lie above its minimum, which would make the barrier from it too low. In HSE06 the path dips at least 0.10 eV under its start on that side of the top, so the barrier from that dip is higher.", "HSE06": 1.9, "HISS": 1.96, "r²SCAN": 1.94, "r²SCAN+rVV10": 1.96, "RPBE": 1.76}, {"member": "H₂", "note": "The step is Si–O + H₂ → Si–H + H–O. In HSE06 the path passes a well of at least 0.40 eV, so it is more than one step, and only one of its tops was climbed. In r²SCAN the path passes a well of at least 0.70 eV, so it is more than one step, and only one of its tops was climbed.", "HSE06": 2.96, "HISS": 3.15, "r²SCAN": 3.02, "r²SCAN+rVV10": 3.03, "RPBE": 2.71}, {"member": "H₂O", "note": "The step is Si–O + H₂O → Si–OH + H–O. In HSE06 the molecule starts bonded to Al50, 0.56 eV under the separated parts, so the barrier from the start includes freeing it from there.", "HSE06": 2.59, "HISS": 2.69, "r²SCAN": 2.64, "r²SCAN+rVV10": 2.63, "RPBE": 2.55}], "agreement": {"margin": 0.05, "all methods": {"on_each_member's_sign": {"agree": 3, "disagree": 0}, "on_each_pair's_order": {"agree": 3, "disagree": 0}}, "HISS against HSE06": {"on_each_member's_sign": {"agree": 3, "disagree": 0}, "on_each_pair's_order": {"agree": 3, "disagree": 0}, "mean_difference": 0.117, "mean_absolute_difference_as_percent_of_the_mean_size": 4.7, "mean_absolute_difference_in_changes_between_members_as_percent_of_their_mean_size": 12.3}, "r²SCAN against HSE06": {"on_each_member's_sign": {"agree": 3, "disagree": 0}, "on_each_pair's_order": {"agree": 3, "disagree": 0}, "mean_difference": 0.05, "mean_absolute_difference_as_percent_of_the_mean_size": 2.0, "mean_absolute_difference_in_changes_between_members_as_percent_of_their_mean_size": 1.9}, "r²SCAN+rVV10 against HSE06": {"on_each_member's_sign": {"agree": 3, "disagree": 0}, "on_each_pair's_order": {"agree": 3, "disagree": 0}, "mean_difference": 0.0567, "mean_absolute_difference_as_percent_of_the_mean_size": 2.3, "mean_absolute_difference_in_changes_between_members_as_percent_of_their_mean_size": 2.8}, "RPBE against HSE06": {"on_each_member's_sign": {"agree": 3, "disagree": 0}, "on_each_pair's_order": {"agree": 3, "disagree": 0}, "mean_difference": -0.143, "mean_absolute_difference_as_percent_of_the_mean_size": 5.8, "mean_absolute_difference_in_changes_between_members_as_percent_of_their_mean_size": 19.8}}}, {"quantity": "the reverse barrier, in eV", "methods_and_checks": ["Plane-wave PAW DFT, with waves that fade out about a cutoff of 510 eV and end at 561, the one k-point (¼, ¼, ¼) and 0.01 eV of Gaussian smearing. A learned potential proposed each route, and r²SCAN and HSE06 each relaxed its ends and its elastic band, unless a member's note says otherwise. The other hybrids are single points on HSE06's path, and the other functionals on r²SCAN's. Each member has its own lowest route, so the partner atoms can differ, as well as what the series changes. A route has a start and an end. Each is this route's own local minimum, with the reactants or the products side by side, and their lowest form can lie well under it. Against 10 measured activation energies of H₂'s reaction with dangling bonds and of the H's loss, with zero-point terms, HSE06 was 0.35 eV off on average (16% of their size). That missed our marks, but beat predicting no change between like cases. The others' mean misses were: HISS 0.36 eV (17%), r²SCAN 0.39 eV (18%). At the Si and Ge of a channel, its barriers counted from H₂ in the gas were on average 0.33 eV too low (21%), and its energies to free an H atom 0.48 eV too high (18%). Some of the measured barriers count from H₂ dissolved in the oxide, which could move that first error by 0.1 eV (6%) either way. Those are all in Si, SiGe, SiC or SiO₂, and no other material's, passivant's or step's energy was checked."], "members": [{"member": "HF", "note": "The step is Si–O + HF → Si–F + H–O. In HSE06 and r²SCAN the program warned that an end may lie above its minimum, which would make the barrier from it too low. In HSE06 the path dips at least 0.10 eV under its start on that side of the top, so the barrier from that dip is higher.", "HSE06": 0.79, "HISS": 0.84, "r²SCAN": 0.79, "r²SCAN+rVV10": 0.77, "RPBE": 0.65}, {"member": "H₂", "note": "The step is Si–O + H₂ → Si–H + H–O. In HSE06 the path passes a well of at least 0.40 eV, so it is more than one step, and only one of its tops was climbed. In r²SCAN the path passes a well of at least 0.70 eV, so it is more than one step, and only one of its tops was climbed.", "HSE06": 2.24, "HISS": 2.37, "r²SCAN": 2.19, "r²SCAN+rVV10": 2.18, "RPBE": 2.09}, {"member": "H₂O", "note": "The step is Si–O + H₂O → Si–OH + H–O. In HSE06 the molecule starts bonded to Al50, 0.56 eV under the separated parts, so the barrier from the start includes freeing it from there.", "HSE06": 1.91, "HISS": 1.94, "r²SCAN": 1.9, "r²SCAN+rVV10": 1.84, "RPBE": 2.1}], "agreement": {"margin": 0.05, "all methods": {"on_each_member's_sign": {"agree": 3, "disagree": 0}, "on_each_pair's_order": {"agree": 2, "disagree": 0, "too_close_to_tell": 1}}, "HISS against HSE06": {"on_each_member's_sign": {"agree": 3, "disagree": 0}, "on_each_pair's_order": {"agree": 3, "disagree": 0}, "mean_difference": 0.07, "mean_absolute_difference_as_percent_of_the_mean_size": 4.3, "mean_absolute_difference_in_changes_between_members_as_percent_of_their_mean_size": 6.9}, "r²SCAN against HSE06": {"on_each_member's_sign": {"agree": 3, "disagree": 0}, "on_each_pair's_order": {"agree": 3, "disagree": 0}, "mean_difference": -0.02, "mean_absolute_difference_as_percent_of_the_mean_size": 1.2, "mean_absolute_difference_in_changes_between_members_as_percent_of_their_mean_size": 3.4}, "r²SCAN+rVV10 against HSE06": {"on_each_member's_sign": {"agree": 3, "disagree": 0}, "on_each_pair's_order": {"agree": 3, "disagree": 0}, "mean_difference": -0.05, "mean_absolute_difference_as_percent_of_the_mean_size": 3.0, "mean_absolute_difference_in_changes_between_members_as_percent_of_their_mean_size": 3.4}, "RPBE against HSE06": {"on_each_member's_sign": {"agree": 3, "disagree": 0}, "on_each_pair's_order": {"agree": 2, "disagree": 0, "too_close_to_tell": 1}, "mean_difference": -0.0333, "mean_absolute_difference_as_percent_of_the_mean_size": 9.7, "mean_absolute_difference_in_changes_between_members_as_percent_of_their_mean_size": 23.4}}}, {"quantity": "the reaction energy, in eV", "methods_and_checks": ["Plane-wave PAW DFT, with waves that fade out about a cutoff of 510 eV and end at 561, the one k-point (¼, ¼, ¼) and 0.01 eV of Gaussian smearing. A learned potential proposed each route, and r²SCAN and HSE06 each relaxed its ends and its elastic band, unless a member's note says otherwise. The other hybrids are single points on HSE06's path, and the other functionals on r²SCAN's. Each member has its own lowest route, so the partner atoms can differ, as well as what the series changes. A route has a start and an end. Each is this route's own local minimum, with the reactants or the products side by side, and their lowest form can lie well under it. Against 10 measured activation energies of H₂'s reaction with dangling bonds and of the H's loss, with zero-point terms, HSE06 was 0.35 eV off on average (16% of their size). That missed our marks, but beat predicting no change between like cases. The others' mean misses were: HISS 0.36 eV (17%), r²SCAN 0.39 eV (18%). At the Si and Ge of a channel, its barriers counted from H₂ in the gas were on average 0.33 eV too low (21%), and its energies to free an H atom 0.48 eV too high (18%). Some of the measured barriers count from H₂ dissolved in the oxide, which could move that first error by 0.1 eV (6%) either way. Those are all in Si, SiGe, SiC or SiO₂, and no other material's, passivant's or step's energy was checked."], "members": [{"member": "HF", "note": "The step is Si–O + HF → Si–F + H–O. In HSE06 and r²SCAN the program warned that an end may lie above its minimum, which would make the barrier from it too low. In HSE06 the path dips at least 0.10 eV under its start on that side of the top, so the barrier from that dip is higher.", "HSE06": 1.11, "HISS": 1.12, "r²SCAN": 1.15, "r²SCAN+rVV10": 1.19, "RPBE": 1.11}, {"member": "H₂", "note": "The step is Si–O + H₂ → Si–H + H–O. In HSE06 the path passes a well of at least 0.40 eV, so it is more than one step, and only one of its tops was climbed. In r²SCAN the path passes a well of at least 0.70 eV, so it is more than one step, and only one of its tops was climbed.", "HSE06": 0.72, "HISS": 0.79, "r²SCAN": 0.83, "r²SCAN+rVV10": 0.85, "RPBE": 0.62}, {"member": "H₂O", "note": "The step is Si–O + H₂O → Si–OH + H–O. In HSE06 the molecule starts bonded to Al50, 0.56 eV under the separated parts, so the barrier from the start includes freeing it from there.", "HSE06": 0.69, "HISS": 0.74, "r²SCAN": 0.74, "r²SCAN+rVV10": 0.79, "RPBE": 0.45}], "agreement": {"margin": 0.05, "all methods": {"on_each_member's_sign": {"agree": 3, "disagree": 0}, "on_each_pair's_order": {"agree": 2, "disagree": 0, "too_close_to_tell": 1}}, "HISS against HSE06": {"on_each_member's_sign": {"agree": 3, "disagree": 0}, "on_each_pair's_order": {"agree": 2, "disagree": 0, "too_close_to_tell": 1}, "mean_difference": 0.0433, "mean_absolute_difference_as_percent_of_the_mean_size": 5.2, "mean_absolute_difference_in_changes_between_members_as_percent_of_their_mean_size": 14.3}, "r²SCAN against HSE06": {"on_each_member's_sign": {"agree": 3, "disagree": 0}, "on_each_pair's_order": {"agree": 2, "disagree": 0, "too_close_to_tell": 1}, "mean_difference": 0.0667, "mean_absolute_difference_as_percent_of_the_mean_size": 7.9, "mean_absolute_difference_in_changes_between_members_as_percent_of_their_mean_size": 16.7}, "r²SCAN+rVV10 against HSE06": {"on_each_member's_sign": {"agree": 3, "disagree": 0}, "on_each_pair's_order": {"agree": 2, "disagree": 0, "too_close_to_tell": 1}, "mean_difference": 0.103, "mean_absolute_difference_as_percent_of_the_mean_size": 12.3, "mean_absolute_difference_in_changes_between_members_as_percent_of_their_mean_size": 11.9}, "RPBE against HSE06": {"on_each_member's_sign": {"agree": 3, "disagree": 0}, "on_each_pair's_order": {"agree": 2, "disagree": 0, "too_close_to_tell": 1}, "mean_difference": -0.113, "mean_absolute_difference_as_percent_of_the_mean_size": 13.5, "mean_absolute_difference_in_changes_between_members_as_percent_of_their_mean_size": 57.1}}}, {"quantity": "the top's height over the separated reactants, with the site neutral, any molecule in the gas and any carrier at the band edge of amorphous Al₂O₃, in eV", "methods_and_checks": ["Plane-wave PAW DFT, with waves that fade out about a cutoff of 510 eV and end at 561, the one k-point (¼, ¼, ¼) and 0.01 eV of Gaussian smearing. A learned potential proposed each route, and r²SCAN and HSE06 each relaxed its ends and its elastic band, unless a member's note says otherwise. The other hybrids are single points on HSE06's path, and the other functionals on r²SCAN's. Each member has its own lowest route, so the partner atoms can differ, as well as what the series changes. A route has a start and an end. Each is this route's own local minimum, with the reactants or the products side by side, and their lowest form can lie well under it. Against 10 measured activation energies of H₂'s reaction with dangling bonds and of the H's loss, with zero-point terms, HSE06 was 0.35 eV off on average (16% of their size). That missed our marks, but beat predicting no change between like cases. The others' mean misses were: HISS 0.36 eV (17%), r²SCAN 0.39 eV (18%). At the Si and Ge of a channel, its barriers counted from H₂ in the gas were on average 0.33 eV too low (21%), and its energies to free an H atom 0.48 eV too high (18%). Some of the measured barriers count from H₂ dissolved in the oxide, which could move that first error by 0.1 eV (6%) either way. Those are all in Si, SiGe, SiC or SiO₂, and no other material's, passivant's or step's energy was checked."], "members": [{"member": "HF", "note": "The step is Si–O + HF → Si–F + H–O. In HSE06 and r²SCAN the program warned that an end may lie above its minimum, which would make the barrier from it too low. In HSE06 the path dips at least 0.10 eV under its start on that side of the top, so the barrier from that dip is higher.", "HSE06": 1.7, "HISS": 1.74, "r²SCAN": 1.49, "r²SCAN+rVV10": 1.33, "RPBE": 1.85}, {"member": "H₂", "note": "The step is Si–O + H₂ → Si–H + H–O. In HSE06 the path passes a well of at least 0.40 eV, so it is more than one step, and only one of its tops was climbed. In r²SCAN the path passes a well of at least 0.70 eV, so it is more than one step, and only one of its tops was climbed.", "HSE06": 3.1, "HISS": 3.25, "r²SCAN": 3.08, "r²SCAN+rVV10": 2.98, "RPBE": 3.1}, {"member": "H₂O", "note": "The step is Si–O + H₂O → Si–OH + H–O. In HSE06 the molecule starts bonded to Al50, 0.56 eV under the separated parts, so the barrier from the start includes freeing it from there.", "HSE06": 2.03, "HISS": 2.03, "r²SCAN": 1.82, "r²SCAN+rVV10": 1.58, "RPBE": 2.51}], "agreement": {"margin": 0.05, "all methods": {"on_each_member's_sign": {"agree": 3, "disagree": 0}, "on_each_pair's_order": {"agree": 3, "disagree": 0}}, "HISS against HSE06": {"on_each_member's_sign": {"agree": 3, "disagree": 0}, "on_each_pair's_order": {"agree": 3, "disagree": 0}, "mean_difference": 0.0633, "mean_absolute_difference_as_percent_of_the_mean_size": 2.8, "mean_absolute_difference_in_changes_between_members_as_percent_of_their_mean_size": 10.7}, "r²SCAN against HSE06": {"on_each_member's_sign": {"agree": 3, "disagree": 0}, "on_each_pair's_order": {"agree": 3, "disagree": 0}, "mean_difference": -0.147, "mean_absolute_difference_as_percent_of_the_mean_size": 6.4, "mean_absolute_difference_in_changes_between_members_as_percent_of_their_mean_size": 13.6}, "r²SCAN+rVV10 against HSE06": {"on_each_member's_sign": {"agree": 3, "disagree": 0}, "on_each_pair's_order": {"agree": 3, "disagree": 0}, "mean_difference": -0.313, "mean_absolute_difference_as_percent_of_the_mean_size": 13.8, "mean_absolute_difference_in_changes_between_members_as_percent_of_their_mean_size": 23.6}, "RPBE against HSE06": {"on_each_member's_sign": {"agree": 3, "disagree": 0}, "on_each_pair's_order": {"agree": 3, "disagree": 0}, "mean_difference": 0.21, "mean_absolute_difference_as_percent_of_the_mean_size": 9.2, "mean_absolute_difference_in_changes_between_members_as_percent_of_their_mean_size": 34.3}}}]}